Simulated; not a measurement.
{"formula": "CrO2", "space_group": "P4_2/mnm", "property": "relaxed structure and formation energy", "method": {"name": "r²SCAN", "program": "dft", "known_error": "On oxides and halides in our tests, it missed measured formation enthalpies by 0.07 eV per atom and volumes by 1% on average. Its competing phases and elements may have used one too. Put on one zero, their energies agreed within 0.13 meV per atom in nine of ten, but about one magnetic run in fifty ended in another state."}, "notes": ["A learned potential took the relaxation's first steps, and DFT finished it. No distortion of lower symmetry was looked for, except any that an order of spins or orbitals brings, so the crystal may be unstable against one.", "The hull is built from a list of measured and predicted phases of these elements, in the same method. Most of those were relaxed by a learned potential and then loosely by DFT, which in a few left the potential's cell as it was.", "In our tests the cohesive energies of 22 transition metals missed by 0.4 eV per atom on average, and a compound carries its elements' errors in proportion.", "The states at the Fermi level are averaged over about 0.1 eV.", "The formation energy is relative to antiferromagnetic bcc Cr and O₂ molecules.", "Without a U, r²SCAN can turn an insulating oxide or halide with moments into a metal.", "r²SCAN can give a metal moments that are too large, or that the real one lacks, and can choose the wrong order."], "values": {"formation_energy_eV_per_atom": -2.185, "energy_above_hull_meV_per_atom": 0, "cohesive_energy_eV_per_atom": 5.24, "band_gap_eV": 0.0, "states_at_fermi_level_per_eV_per_atom": 0.14, "unenhanced_sommerfeld_coefficient_mJ_per_K2_per_mol_of_atoms": 0.33, "density_g_per_cm3": 4.94, "volume_Å3_per_atom": 9.41, "magnetic_order": "ferromagnetic", "kind_of_order_is_decided_in_this_method": true, "net_moment_μB_per_formula_unit": 2.0, "dimensions_of_bonding": 3, "is_polar": false, "nearest_neighbours_Å": {"Cr–O": 1.88}, "neighbours": {"Cr": "6 O (2 at 1.88 and 4 at 1.91 Å) [CrO₆ octahedron, angles 80 to 100°]", "O": "3 Cr (1 at 1.88 and 2 at 1.91 Å)"}, "shortest_distances_of_other_pairs_Å": {"Cr–Cr": 2.91}, "lowest_mixture_of_other_formulas": [{"formula": "Cr7O13", "space_group": "P-1", "share_of_atoms": 0.702, "formation_energy_eV_per_atom": -2.241, "structure_is_by_analogy": true}, {"formula": "Cr5O12", "space_group": "Pbcn", "share_of_atoms": 0.298, "formation_energy_eV_per_atom": -1.969, "structure_is_from": "the Materials Project"}], "energy_above_that_mixture_meV_per_atom": -25}, "measured": ["Measured at an unlisted temperature: a = 4.421 Å and c = 2.917 Å (Baur and Khan, Acta Crystallographica B, 1971; COD 9007540). The relaxed volume is 0.9% smaller. In the measured cell, the relaxed fractional coordinates put every atom within 0.02 Å of its measured place.", "The measured enthalpy of formation is −2.07 eV per atom, at 298 K, taken here to be of the form with space group P4_2/mnm (quoted by Stevanović et al., Physical Review B, 2012).", "The measured magnetic order is ferromagnetic (quoted by Lewis et al., arXiv:mtrl-th/9608006, 1996).", "The measured net moment is about 2 μB per formula unit, at 10 K, by magnetometry, on a powder (Wang et al., Nano-Micro Letters, 2014).", "The measured Curie temperature is 386.5 K, from Arrott plots of the magnetisation, on an epitaxial film (Yang et al., Physical Review B, 2001).", "The measured direction of the moments is along c, at 7 K, from magnetic hysteresis loops, on a bulk-like film of 1,000 nm (Miao et al., Physical Review B, 2005).", "The measured spin-wave stiffness is 112.3 meV Å², assuming an isotropic stiffness, from the magnetisation by Bloch's law (quoted by Sims et al., arXiv:0910.4671, 2009).", "The measured magnetocrystalline anisotropy constant is 0.045 MJ/m³, at 7 K, on a single crystal (quoted by Miao et al., Physical Review B, 2005).", "The measured bulk modulus is 235 GPa, by high-pressure x-ray diffraction (quoted by Huang et al., RSC Advances, 2018).", "The measured highest Raman-active phonon that isn't an LO mode is 682 cm⁻¹, by polarised Raman spectroscopy, on a single crystal (quoted by Maddox et al., Physical Review B, 2005).", "A measured enthalpy of formation is usually for about 298 K, and from the elements in their standard states. It includes zero-point motion and the heat that the compound and its elements take up from 0 K, which a calculated formation energy leaves out.", "A real order can be non-collinear, or repeat over a longer distance than any of the few arrangements that are calculated.", "A measured moment includes the orbital part, which a calculation without spin–orbit coupling leaves out.", "Measured: Sommerfeld coefficient 0.833 mJ/(K²·mol of atoms) (fit including T^3/2 magnon term, specific heat).", "Measured: cohesive energy 5.16 eV per atom.", "Measured: density 4.8 g/cm³ (powder).", "Measured: density 4.83 g/cm³ (rutile).", "Measured: density 4.9 g/cm³.", "Measured: formation enthalpy -590 kJ/mol (298 K).", "Measured: formation enthalpy -590 kJ/mol, or -2.04 eV/atom (298 K).", "Measured: saturation moment per atom 0.677 μB (extrapolated to 0 K).", "Measured: saturation moment per atom 0.677 μB (0 K).", "Measured: saturation moment per atom 0.67 μB (rutile, 0 K).", "Measured: volume 9.50 Å³/atom (diffraction)."], "structure": {"cell": {"a": 4.403, "c": 2.913}, "sites": [["Cr", "2a", 0, 0, 0], ["O", "4f", 0.3027, 0.3027, 0]], "relaxed_in": "r²SCAN", "before_relaxation": {"source": "a measured one from the Crystallography Open Database", "space_group": "P4_2/mnm", "cell": {"a": 4.421, "c": 2.917}, "sites": [["Cr", "2a", 0, 0, 0], ["O", "4f", 0.301, 0.301, 0]]}}, "notes_on_the_results": {"notes": ["Through its 6 O, Cr shares edges with 2 Cr, and corners with 8 Cr (Cr–O–Cr 130°).", "Learned potentials relaxed some other structures of this formula and put them higher, and DFT didn't calculate them. The nearest is in space group Pnma, and is estimated to lie about 90 meV per atom higher.", "The relaxed crystal is itself among the listed phases, one from the Materials Project, and the Materials Project or the COD lists a sample in its space group.", "Its electrons could fill whole bands, but these overlap the next by at least 1.09 eV."]}, "run_times": {"relaxation_and_ground_state": ["r²SCAN single point, 24 runs: from 5 s (6 atoms, 448 k-points, light settings) to 43 s (24 atoms, 390 k-points, spin-polarised) on 4 vCPUs, summing to 6.2 min.", "r²SCAN relaxation, 5 runs (spin-polarised): from 12 s (6 atoms, 648 k-points, 6 steps) to 98 s (24 atoms, 196 k-points, 7 steps) on 4 vCPUs, summing to 3.5 min.", "r²SCAN single point with band energies (6 atoms, 1,536 k-points, bands at 344 k-points, spin-polarised): 13 s on 16 vCPUs (Intel Xeon).", "r²SCAN single point with band energies (6 atoms, 1,536 k-points, bands at 8 k-points, spin-polarised): 18 s on 4 vCPUs (Intel Xeon).", "Together these used 43 vCPU-minutes."]}}